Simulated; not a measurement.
{"formula": "Ir2MnGa", "space_group": "Fm-3m", "property": "optical response and colour of a metal", "method": {"name": "r²SCAN", "program": "dft", "known_error": "In our tests on 21 metals, its reflectance near 633 nm missed the measured one by 4 percentage points in the median, but by 19 to 28 in copper, TiN and AuAl₂, and in an earlier test by 38 in VN."}, "notes": ["The spectrum is that of independent particles, without local fields or spin–orbit coupling. The free electrons' damping isn't calculated, but taken as 0.1 eV. The transitions between bands are smeared by 0.1 eV, and their lifetimes, which would smooth peaks and dips, are left out.", "A reflectance is a flat surface's at normal incidence, and the colour is that of its mirror reflection in daylight. They and ε are means over polarisations. The film is free-standing and has that mean ε, and the sunlight is AM1.5G. The sphere is far smaller than the wavelength, and a value for a range is a mean over photon energy.", "These are the figures of the magnetic order that is given, and can change much with that order. The plasma energy and colour can be far off if the moments are false. Its magnetic order, with its orbitals, has less symmetry than the structure, and so adds to any difference between polarisations. Domains, or warmth, would average that part out.", "The lowest plasmon is taken as the first energy at which ε₁ rises through zero with an ε₂ under 2, or under 5 if that zero is sharp. The strongest peak of energy loss can lie far higher. Over 8 eV ε₁ often grazes zero, so the plasmon can be many eV wide, and another zero could have counted. Its energy hasn't been tested against measurement.", "The remaining notes are on the crystal's structure and ground state.", "r²SCAN can give a metal moments that are too large, or that the real one lacks, and can choose the wrong order."], "caution": "The crystal's structure or ground state is in some doubt; see the notes after the results.", "structure": {"cell": {"a": 6.053}, "sites": [["Ir", "8c", 0.25, 0.25, 0.25], ["Mn", "4a", 0, 0, 0], ["Ga", "4b", 0.5, 0.5, 0.5]], "relaxed_in": "r²SCAN", "starting_structure": "a calculated one from the Materials Cloud three-dimensional crystals database, as copied in the data set Massive Atomic Diversity"}, "values": {"unscreened_plasma_energy_of_free_electrons_eV": 4.5, "polarisation_of_plasmon_and_onset": "in the direction in which the crystal conducts best", "lowest_plasmon_eV": 20.43, "interband_onset_eV": null, "reflectance_percent": {"450 nm": 50, "550 nm": 47, "633 nm": 49, "650 nm": 49}, "permittivity_at_633_nm": {"ε1": 9.5, "ε2": 20}, "interband_ε2": {"0.5 eV": 25, "0.75 eV": 23, "1 eV": 19, "1.25 eV": 19, "1.5 eV": 16, "2 eV": 20, "3 eV": 20, "5 eV": 10}, "colour_CIELAB": {"L*": 75, "a*": 2, "b*": -1, "C*": 3}, "sunlight_absorbed_by_an_opaque_piece_percent": 48, "daylight_through_a_10_nm_film_percent": 23, "width_of_hyperbolic_range_eV": null, "absorption_of_a_small_sphere_in_water_um2_per_um3": {"400 to 700 nm": 10, "700 to 1350 nm": 5.8}, "mean_interband_ε2_from_800_to_2500_nm": 20}, "ground_state": {"method": "r²SCAN", "program": "dft", "energy_above_hull_meV_per_atom": 0, "magnetic_order": "antiferromagnetic"}, "notes_on_the_results": {"notes": ["The free electrons' plasma energy is 4.50 eV (4.8 at 43° from b, 4.8 at 35° from c and 3.9 at 55° from c). The plasmon is given for light polarised in the direction in which the crystal conducts best. That polarisation's ε₁ first rises through zero at 1.12 eV, but with an ε₂ of 22 that is too damped to count as a plasmon. The lowest zero that is sharp, or has little loss, is the plasmon at 20.43 eV.", "Up to 8 eV, the mean ε₂ of the transitions between bands has local peaks of 20 at 2.9 eV, 19 at 4.1 eV and 9.1 at 6.0 eV. For light polarised in the direction in which the crystal conducts best, the ε₂ of the transitions between bands is already over 1 at 0.3 eV, the lowest energy that is looked at, so no onset is given. A clear window, in which it stays under 1 just above the plasmon, is looked for only where the plasmon lies under 5 eV.", "Between 0.5 and 5 eV, a small sphere of it in water absorbs with its most prominent peak at 3.52 eV, where its cross-section for each volume is 24 μm² per μm³ and ε is 0.49 + 14i for the polarisation that absorbs most. By 5 eV that cross-section has risen further, to 52. The sphere's plasmon needs ε₁ near −3.5 and a small ε₂.", "From 0.83 eV to 1.11 eV, ε₁ is negative for one polarisation and positive for another, and that is the widest of several such stretches. But to count as hyperbolic it has to be larger in size than ε₂ in both, and no such range is 0.05 eV wide. Within that stretch it comes nearest at 0.97 eV, where ε is −5.6 + 22i at 36° from a and 4.9 + 19i at 55° from c.", "The order of its spins splits polarisations that the structure makes alike, so its contrast between polarisations and any hyperbolic range may owe something to that order, and aren't given as values.", "The remaining notes are on the crystal's structure and ground state.", "In its magnetic order, a distortion shifts atoms by up to 0.01 Å, which is averaged out in the structure that is given."]}, "run_times": {"this_property": ["r²SCAN single point with independent-particle optics (8 atoms, 864 k-points, 65 empty bands, spin-polarised): 54 min on 4 vCPUs (AMD EPYC)."]}}